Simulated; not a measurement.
{"formula": "Ba2BiI", "space_group": "R-3m", "property": "refractive index and optical absorption", "method": {"name": "r²SCAN with spin–orbit coupling, by independent particles, with the shift that would give HSE06's gap without the coupling, and without excitons, local fields or phonons", "program": "dft", "known_error": "In our tests it missed 15 measured gaps of compounds of Tl, Pb or Bi by 0.4 eV on average, mostly too low, and eight refractive indices were 4% too high."}, "notes": ["Each transition is smeared by 0.1 eV, which limits how well an onset is placed.", "The remaining notes are on the crystal's structure and ground state.", "The ground state's two gaps alone don't show whether spin–orbit coupling has inverted the bands.", "Without spin–orbit coupling, the gap in r²SCAN+rVV10 of a compound of Pb, Bi or Po can be far wider than the real one, as it is in PbTe and Bi₂Te₃.", "With spin–orbit coupling a gap in r²SCAN+rVV10 is usually too narrow, unless the bands are inverted, so it needn't be nearer the real one than the gap without."], "structure": {"cell": {"a": 5.106, "c": 24.493}, "sites": [["Ba", "6c", 0, 0, 0.259], ["Bi", "3a", 0, 0, 0], ["I", "3b", 0, 0, 0.5]], "relaxed_in": "r²SCAN+rVV10", "starting_structure": "a calculated one, made by putting other elements into a structure from the Materials Project or the Crystallography Open Database and relaxing it with the learned potential PET-OMat"}, "values": {"refractive_index_at_long_wavelengths": 2.66, "electronic_permittivity": 7.06, "refractive_index_at_589_nm": 2.76, "refractive_index_at_589_nm_by_polarisation": {"across c": 2.68, "along c": 2.93}, "birefringence_at_long_wavelengths": 0.034, "birefringence_at_589_nm": 0.251, "abbe_number": null, "onset_of_direct_absorption_at_1_per_μm_eV": 1.14, "onset_above_band_gap_eV": 0.22, "onset_of_direct_absorption_at_10_per_μm_eV": 1.78, "direct_absorption_at_589_nm_per_μm": 17, "efficiency_of_an_ideal_solar_cell_0.5_μm_thick_by_direct_absorption_percent": 24.3}, "ground_state": {"method": "r²SCAN+rVV10", "program": "dft", "energy_above_hull_meV_per_atom": 0, "magnetic_order": "none"}, "notes_on_the_results": {"notes": ["Every transition is moved up by 0.29 eV, which without the coupling would make the least direct gap 1.47 eV, as in HSE06. The coupling narrows r²SCAN's least direct gap by 0.33 eV, to 0.86 eV, which the shift makes 1.14 eV. It narrows r²SCAN's band gap by 0.44 eV, and the same change turns the 1.36 eV in HSE06 into 0.92 eV.", "All polarisations reach 1 per μm together, at 1.14 eV.", "Up to 8 eV, the mean ε₂, smoothed by 0.1 eV, has peaks of 6.3 at 3.6 eV and 6.2 at 4.2 eV.", "Light of 589 nm lies above the direct gap, so the index there is the real part of a complex one, which we haven't tested and which can change fast with the wavelength. The mean index doesn't rise from 656 nm to 486, where it is 2.98 and 2.66, so it has no Abbe number.", "Sunlight (AM1.5G) offers 52.1 mA/cm² above the band gap of 0.92 eV, of which a film 500 nm thick on a mirror, with no reflection at its front, absorbs 42.0 by direct transitions. With only the radiative loss of a perfect absorber with that gap, a film's efficiency would be 24.3%.", "Without the coupling, by the same functional and shift, absorption would reach 1 per μm at 1.47 eV, which is 0.11 eV above its band gap of 1.36 eV; the spread between polarisations would be 0.15 eV; at 589 nm the absorption would be 11 per μm and the index 3.00; a film's efficiency would be 28.7%."]}, "run_times": {"this_property": ["r²SCAN single point, 2 runs (4 atoms): 4 s (49 k-points) and 8 s (242 k-points) on 4 vCPUs (Intel Xeon).", "r²SCAN single point with band energies, 2 runs (4 atoms, 49 k-points): 5 s (bands at 8 k-points) and 7 s (bands at 36 k-points) on 4 vCPUs (Intel Xeon).", "HSE06 single point with band energies (4 atoms, 108 k-points, bands at 2 k-points): 24 s on 16 vCPUs (Intel Xeon).", "r²SCAN+SOC single point with band energies (4 atoms, 49 k-points, with a search for the band edges over many further k-points): 8 s on 16 vCPUs (Intel Xeon).", "r²SCAN+SOC single point with independent-particle optics (4 atoms, 196 k-points, 12,544-point k-mesh for the optics, 134 bands): 11 min on 16 vCPUs (Intel Xeon).", "r²SCAN single point with independent-particle optics (4 atoms, 196 k-points, 12,544-point k-mesh for the optics, 67 bands): 40 s on 16 vCPUs (Intel Xeon).", "r²SCAN single point with independent-particle optics (4 atoms, 108 k-points, 67 bands, k·p interpolation between the k-points): 19 s on 4 vCPUs (Intel Xeon).", "Together these used 3.2 vCPU-hours."]}}